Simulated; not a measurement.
{"formula": "Y2Pd5Zn5", "space_group": "Pmmm", "property": "Bader charges", "method": {"name": "r²SCAN, with Bader's analysis of the density", "program": "our DFT code", "known_error": "In our tests on over 100 crystals, our DFT code's and VASP's mean charges of an element differed by 0.01 e in the median, and by about 0.3 e at most, in perchlorates, where our DFT code's match a calculation with all the electrons."}, "notes": ["Sites are numbered by element in the order of the structure's list, and are given only where an element's atoms differ by 0.05 e or more.", "A Bader charge is not an oxidation state: in a salt it's usually smaller, and in an alloy it also counts how the atoms share the space.", "Our own script averages the atoms' charges, and gives any maximum of the density on a bond between two like atoms of a non-metal or metalloid to those atoms.", "Electrons between the atoms, as in an electride, count as an atom's unless the density has a maximum there."], "values": {"mean_charges_e": {"Y": 1.79, "Pd": -0.79, "Zn": 0.07}, "charges_of_unlike_sites_e": {"Y1": 1.75, "Y2": 1.82, "Pd1": -0.71, "Pd2": -0.74, "Pd3": -0.87, "Zn1": -0.01, "Zn2": 0.09}, "mean_basin_volumes_Å3": {"Y": 16.0, "Pd": 19.5, "Zn": 15.0}}, "structure": {"cell": {"a": 4.334, "b": 5.182, "c": 9.099}, "sites": [["Y", "1a", 0, 0, 0], ["Y", "1g", 0, 0.5, 0.5], ["Pd", "1d", 0.5, 0, 0.5], ["Pd", "2q", 0, 0, 0.3198], ["Pd", "2r", 0, 0.5, 0.1672], ["Zn", "1f", 0.5, 0.5, 0], ["Zn", "4v", 0.5, 0.2489, 0.25]], "relaxed_in": "r²SCAN", "starting_structure": "a calculated one from the Alexandria database"}, "ground_state": {"method": "r²SCAN", "program": "our DFT code", "energy_above_hull_meV_per_atom": 19, "magnetic_order": "none"}, "run_times": {"this_property": ["Our DFT code, r²SCAN single point with Bader charges (12 atoms, 448 k-points): 14 s on 16 vCPUs (AMD EPYC)."]}}